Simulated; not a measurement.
{"material": "amorphous Ta₅₈Ge₃₀Zr₁₂ oxide", "nominal_atomic_percent": {"Ge": 9.12, "O": 69.6, "Ta": 17.63, "Zr": 3.65}, "how_its_cells_were_made": "The learned potential PET-MAD-S 1.6 cooled 6 melts of about 102 atoms (starting temperature 4100 to 4300 K) at 89 to 95 K/ps, with its pressure corrected to DFT's, to 45% of their starting temperature, and then to 300 K in a few ps. VASP, in r²SCAN+rVV10 without spin, then relaxed each glass's atoms and volume at 0 K. Springs kept the hot anions from pairing. So fast a quench leaves more disorder than a real glass has, and the composition may really crystallise or unmix.", "cell": "Number 6 of 6. One cell's values scatter about the glass's.", "atoms_in_the_cell": {"Ge": 9, "O": 71, "Ta": 18, "Zr": 4}, "structure": {"method": "A learned potential's quench, last relaxed in r²SCAN+rVV10 by our DFT code.", "cubic_cell_side_angstrom": 11.284, "positions_angstrom": {"Ge": [[2.31, 10.48, 1.28], [5.07, 0.21, 6.58], [1.2, 2.09, 9.23], [5.61, 1.01, 9.41], [7.05, 1.51, 4.81], [9.87, 0.52, 4.05], [9.93, 4.68, 5.36], [3.88, 3.72, 9.96], [9.95, 3.07, 10.55]], "O": [[2.78, 3.04, 6.34], [6.17, 0.56, 11.2], [2.28, 9.71, 10.98], [2.39, 3.35, 9.23], [10.69, 10.24, 3.92], [7.36, 1.34, 9.14], [8.82, 7.47, 0.18], [3.12, 2.33, 1.13], [0.28, 4.15, 5.57], [8.15, 0.21, 4.18], [5.56, 0.48, 4.95], [3.95, 11.0, 1.63], [2.41, 5.84, 7.7], [5.96, 3.04, 4.97], [4.61, 4.36, 8.5], [9.56, 4.71, 11.01], [7.19, 4.12, 8.49], [3.96, 4.78, 0.01], [6.11, 6.63, 1.29], [9.02, 9.03, 7.3], [8.01, 10.22, 1.0], [11.03, 3.85, 1.72], [1.71, 0.48, 9.6], [0.55, 2.22, 7.66], [5.29, 8.38, 8.41], [10.29, 1.52, 2.66], [5.8, 6.24, 9.94], [4.6, 4.69, 2.88], [2.36, 9.0, 8.52], [7.69, 1.48, 6.47], [1.86, 4.68, 2.63], [1.47, 6.85, 3.65], [4.53, 10.87, 9.53], [6.66, 8.39, 5.86], [8.9, 3.85, 6.45], [1.37, 8.89, 5.4], [0.3, 10.26, 7.9], [3.21, 7.23, 10.06], [6.9, 5.69, 4.21], [6.43, 10.64, 7.32], [3.32, 6.95, 1.6], [0.14, 8.19, 10.05], [9.66, 2.58, 8.9], [1.56, 2.18, 3.91], [1.17, 0.48, 1.38], [0.1, 6.42, 1.03], [4.8, 2.3, 10.43], [9.64, 6.28, 8.93], [9.84, 4.79, 3.61], [1.67, 9.26, 2.38], [7.43, 4.16, 1.83], [8.95, 2.04, 0.28], [7.57, 9.66, 9.59], [0.33, 2.58, 10.71], [0.7, 5.69, 9.88], [10.31, 10.85, 10.36], [3.77, 10.32, 6.69], [5.25, 5.72, 6.62], [7.57, 6.99, 7.82], [1.65, 0.42, 5.98], [4.51, 7.39, 3.97], [10.48, 7.43, 3.24], [8.03, 2.77, 3.83], [5.14, 8.58, 11.2], [7.12, 8.44, 2.92], [10.54, 1.48, 5.36], [9.62, 6.37, 5.77], [5.7, 2.16, 2.41], [0.29, 7.45, 7.52], [3.12, 5.41, 5.1], [4.95, 1.51, 7.79]], "Ta": [[7.12, 9.03, 7.82], [3.25, 5.98, 3.27], [10.25, 6.51, 10.74], [3.52, 4.7, 6.74], [6.32, 7.49, 4.3], [9.72, 7.3, 7.38], [1.87, 10.08, 6.74], [4.07, 9.08, 9.64], [6.32, 4.02, 3.37], [4.74, 1.38, 1.09], [0.6, 10.15, 9.75], [8.17, 2.69, 7.77], [4.59, 6.58, 0.26], [6.22, 5.71, 8.25], [0.48, 8.71, 3.69], [1.57, 6.98, 8.96], [0.99, 2.3, 5.75], [0.15, 5.66, 2.69]], "Zr": [[7.18, 8.41, 0.91], [9.12, 3.16, 2.16], [1.24, 2.4, 2.01], [8.27, 0.01, 10.75]]}}, "density": {"method": "The volume that VASP's r²SCAN+rVV10 gave after the learned potential's quench.", "known_error": "It was 4% from the measured density (root mean square) in 45 oxide glasses and dense films.", "g_per_cm3": 6.25}, "thermal_conductivity": {"method": "Calculated by the harmonic theory of Allen and Feldman, in r²SCAN+rVV10 without spin, by our plane-wave PAW DFT code. That relaxed the cell's atoms again at its volume, to 0.003 eV/Å, and found its force constants by perturbation theory, at 500 eV and Γ. They were interpolated to 4×4×4 wavevectors, with the long-ranged forces of the Born charges. A mode's diffusivity sums its couplings to the others by the heat flux, and we gave that sum's delta function a Gaussian's standard deviation of 1.1 meV, which is four spacings of the lower half of the modes. The modes have Bose–Einstein statistics, and the structure is frozen at every temperature. Anharmonicity, the long free paths of sound waves, any electrons' heat and a film's interfaces are left out.", "known_error": "It usually reads low, and it failed its check on films. For about 55 bulk oxide glasses at room temperature, it gave a median 0.8 of the measured value, and 0.65 to 1.1 for eight in ten. About a quarter of those were measured as diffusivities, which we multiplied by our own heat capacities. For 19 oxide and nitride films the median was 0.8 too, but that range was 0.5 to 1.6, and it predicted the changes between one laboratory's films no better than assuming none. In–Zn and In–Ga–Zn oxides read 0.45 to 0.75, and no oxide of Hf or Zr could be checked. Other temperatures are nearly unchecked, and the cold values can be much lower still, as Si₃N₄'s was at 100 K.", "at_300_k_w_per_m_k": 0.644, "along_x_y_and_z_at_300_k_w_per_m_k": [0.659, 0.613, 0.661], "by_temperature_w_per_m_k": {"100 K": 0.35, "150 K": 0.464, "200 K": 0.544, "250 K": 0.601, "300 K": 0.644, "400 K": 0.701, "500 K": 0.735, "600 K": 0.757}}, "dielectric_response": {"method": "Perturbation theory in r²SCAN+rVV10 by our DFT code, on a shifted 2×2×2 mesh, with the ions' part from the harmonic modes at Γ. One soft mode can dominate that part in a cell.", "known_error": "These weren't themselves checked against measurements. In 356 oxide cells both constants were a median 2% above those of a method in VASP, whose static constant erred by about 25% against measured oxides. That one was 1.6 to 1.8 times too high for five of nine films with much La or Zr, and only 0.4 to 0.6 of the four highest measured constants, those of Nb₂O₅, SrTa₂O₆, LaLuO₃ and a bismuth borate.", "electronic_dielectric_constant": 3.84, "static_dielectric_constant": 14.2, "mean_born_charges_e": {"Ge": 3.84, "O": -2.29, "Ta": 5.9, "Zr": 5.43}}, "run_times": ["r²SCAN+rVV10 relaxation, perturbation theory with a field and Allen–Feldman sums in our DFT code (102 atoms): 623 s on 16 vCPUs (AMD EPYC)."]}